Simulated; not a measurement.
{"material": "Cr(110) on Sc₂Si₂O₇(110) (thortveitite structure)", "family": "metal films on oxides and halides", "design": {"metal": "Cr(110)", "substrate": "Sc2Si2O7(110)"}, "interface": "Cr(110) on Sc₂Si₂O₇(110) (thortveitite structure)", "metal_structure": "bcc", "model": "A clean film on a clean face, at 0 K. It is strained to a common cell with at least six of its atoms to a layer, and never to a smaller one or a multiple of that, even where the two lattices match, so it usually meets the face at many different sites. The work of adhesion is the work to part them, or twice the metal's surface energy if that is less. The contact angle follows from it by the Young–Dupré equation.", "method": "r²SCAN+rVV10 with PAW at 450 eV, in our DFT code. The learned potential PET-MAD searched for the face's reconstruction and the film's placing, and DFT relaxed the lowest that it found, with the ceramic's lower half held and the film's outer layers rigid. There is no dipole correction. Each material's crystal and surface energy, and an insulator's band edges, were calculated once beforehand, and aren't among this design's timed runs.", "check_against_measurements": {"summary": "The work of adhesion was compared with published wetting, mostly read at second hand (Harding 1970, Ogino 1973, Li 1992, Gladkikh 2015, and others). Nearly all is of liquid drops, whose works were divided by 0.78, the median ratio of the liquids' measured tensions to the calculated surface energies. On 46 pairs, changes were 0.73 J/m² off, against 0.84 for predicting none, but changes of substrate alone were no better than predicting none, and Fe, Co and Ni on silica came out about 1 J/m² too low. So the least change is supported only for a change of metal. A single contact angle, fitted to all pairs, does better, at 0.60. Pairs that reacted in the laboratory were left out, though some are allowed here, such as Ti on MgO. The angle was not scored, and the height and the barrier are unchecked. Three pairs that were found later, on Y₂O₃ and BaTiO₃, were missed by 0.4 to 0.6 J/m², and leave those figures nearly as they are. Only 16 of the listed crystals were compared, so the rest are unchecked, as are films of Sb, Bi and compounds.", "properties": {"work of adhesion": {"bar": "missed, with an error in a change of 0.73 J/m² where at most 0.45 was allowed, and 73% of signs right where 80% were needed", "least_change_taken_as_resolved": "0.8 J/m²"}}, "failed": {"a work of adhesion's change between two substrates": "an error in a change of 0.68 J/m², against a bar of 0.45 and 0.60 for predicting no change"}}, "warnings": ["This method makes chromium far too magnetic, with 2.4 to 2.8 μB inside test films and a lattice constant of 2.945 Å in our DFT code, and 2.7 μB and 2.950 Å for the crystal in VASP, against a measured 0.62 μB and 2.884 Å (as quoted by Harris-Lee et al. 2021, arXiv:2103.02532). Held nonmagnetic, in cells of other strains, its surface energy was a quarter higher, and its work to part about 0.1 J/m² higher on three oxides and 1.0 higher on one nitride. So its values needn't be real chromium's.", "The pair was screened for reactions by a potential with no spin, which can miss this metal's."], "work_of_adhesion_J_per_m2": 1.49, "work_to_part_J_per_m2": 1.49, "work_to_part_before_sides_relax_J_per_m2": 1.74, "work_to_part_by_PET_MAD_J_per_m2": 1.33, "given_back_as_sides_relax_J_per_m2": {"film": 0.06, "ceramic": 0.18}, "contact_angle_degrees": 122, "metal_surface_energy_J_per_m2": 3.13, "ceramic_surface_energy_mean_of_both_faces_J_per_m2": 1.24, "first_layer_above_highest_ceramic_atom_angstrom": 1.79, "first_layer_to_nearest_ceramic_atom": {"Cr–O": {"least_angstrom": 2.11, "mean_angstrom": 2.38, "film_atoms": 8, "film_atoms_near_the_least": 6, "near_means_within_angstrom": 0.35}, "Cr–Sc": {"least_angstrom": 2.84, "mean_angstrom": 3.14, "film_atoms": 8, "film_atoms_near_the_least": 6, "near_means_within_angstrom": 0.35}, "Cr–Si": {"least_angstrom": 3.08, "mean_angstrom": 3.41, "film_atoms": 8, "film_atoms_near_the_least": 4, "near_means_within_angstrom": 0.35}}, "in_the_top_angstrom_of_a_cell_of_the_bare_face": "2 O, 1 Sc and 1 Si", "area_angstrom2": 49.5, "film_principal_strains": [0.0556, -0.0441], "angle_as_laid_between_film_shortest_in_plane_bond_and_face_shortest_repeat_degrees": 31.5, "k_mesh": [5, 3, 1], "electron_barrier_with_HSE06_edges_eV": 1.45, "ceramic_HSE06_gap_on_its_mesh_eV": 6.42, "barrier_range_over_the_middle_atoms_eV": 0.12, "barrier_definition": "The bulk's HSE06 conduction edge, lined up on the electrostatic potential at the slab's middle atoms, less the slab's r²SCAN+rVV10 Fermi level. The range is the span of those atoms' line-ups. That span is between single sites of a thin, relaxed slab, and isn't the mean's error. In 173 test designs the innermost atoms alone moved the mean by at most about 0.25 eV.", "bulk_HSE06_and_r2SCAN_edges_seconds_on_16_CPUs": 15, "crystals": ["Sc₂Si₂O₇ is indexed in C2/m, with a = 6.503 Å, b = 8.477 Å, c = 4.677 Å, β = 102.8°, as DFT relaxed it. It started from the Crystallography Open Database's entry 1528085, which PET-MAD relaxed first."], "structure_relaxed_by_PET_MAD": {"cell_angstrom": [[-0.718, 5.293, 0.0], [-9.353, 0.0, 0.0], [0.0, 0.0, 27.951]], "elements": ["O", "O", "O", "O", "Sc", "Sc", "Si", "Si", "O", "O", "O", "O", "O", "O", "Si", "Si", "Sc", "Sc", "O", "O", "O", "O", "O", "O", "O", "O", "Sc", "Sc", "Si", "Si", "O", "O", "O", "O", "O", "O", "Si", "Si", "Sc", "Sc", "O", "O", "O", "O", "Cr", "Cr", "Cr", "Cr", "Cr", "Cr", "Cr", "Cr", "Cr", "Cr", "Cr", "Cr", "Cr", "Cr", "Cr", "Cr", "Cr", "Cr", "Cr", "Cr", "Cr", "Cr", "Cr", "Cr", "Cr", "Cr", "Cr", "Cr", "Cr", "Cr", "Cr", "Cr"], "positions_angstrom": [[-2.895, 2.841, 5.71], [-7.572, 2.841, 5.71], [-9.265, 0.569, 5.5], [-4.588, 0.569, 5.5], [-2.041, 4.608, 6.15], [-6.718, 4.608, 6.15], [-3.671, 1.584, 6.372], [-8.347, 1.584, 6.372], [-2.584, 0.571, 7.137], [-7.261, 0.571, 7.137], [-4.604, 2.179, 7.575], [-9.28, 2.179, 7.575], [-1.436, 4.307, 8.031], [-6.113, 4.307, 8.031], [-0.545, 3.122, 8.72], [-5.221, 3.122, 8.72], [-2.15, 0.227, 9.165], [-6.827, 0.227, 9.165], [-4.024, 3.803, 9.593], [-8.7, 3.803, 9.593], [-1.494, 2.132, 9.595], [-6.17, 2.132, 9.595], [-3.545, 0.96, 10.621], [-8.222, 0.96, 10.621], [-1.79, 4.683, 10.83], [-6.466, 4.683, 10.83], [-2.887, 2.882, 11.058], [-7.564, 2.882, 11.058], [-5.152, 5.277, 11.578], [-9.828, 5.277, 11.578], [-4.306, 4.056, 12.257], [-8.983, 4.056, 12.257], [-0.2, 0.992, 12.787], [-4.876, 0.992, 12.787], [-2.387, 2.411, 13.06], [-7.064, 2.411, 13.06], [-1.345, 1.432, 13.84], [-6.022, 1.432, 13.84], [-3.643, 3.638, 14.17], [-8.32, 3.638, 14.17], [-5.293, 2.407, 14.974], [-0.616, 2.407, 14.974], [-1.959, 0.08, 14.462], [-6.636, 0.08, 14.462], [-7.698, 7.809, 16.619], [-9.498, 3.854, 16.634], [-12.148, 5.094, 16.51], [-5.064, 6.665, 16.565], [-4.821, 3.854, 16.634], [-7.471, 5.094, 16.51], [-9.74, 6.665, 16.565], [-12.374, 7.809, 16.619], [-6.067, 4.53, 18.426], [-8.57, 5.835, 18.435], [-11.087, 7.146, 18.446], [-13.606, 8.492, 18.47], [-6.41, 7.146, 18.446], [-8.929, 8.492, 18.47], [-10.744, 4.53, 18.426], [-13.246, 5.835, 18.435], [-7.68, 7.825, 20.369], [-9.48, 3.855, 20.369], [-11.997, 5.178, 20.369], [-5.162, 6.502, 20.369], [-4.803, 3.855, 20.369], [-7.321, 5.178, 20.369], [-9.838, 6.502, 20.369], [-12.356, 7.825, 20.369], [-6.062, 4.517, 22.451], [-8.58, 5.84, 22.451], [-11.098, 7.164, 22.451], [-13.615, 8.487, 22.451], [-6.421, 7.164, 22.451], [-8.939, 8.487, 22.451], [-10.738, 4.517, 22.451], [-13.256, 5.84, 22.451]]}, "structure_relaxed_by_DFT": {"cell_angstrom": [[-0.718, 5.293, 0.0], [-9.353, 0.0, 0.0], [0.0, 0.0, 27.951]], "elements": ["O", "O", "O", "O", "Sc", "Sc", "Si", "Si", "O", "O", "O", "O", "O", "O", "Si", "Si", "Sc", "Sc", "O", "O", "O", "O", "O", "O", "O", "O", "Sc", "Sc", "Si", "Si", "O", "O", "O", "O", "O", "O", "Si", "Si", "Sc", "Sc", "O", "O", "O", "O", "Cr", "Cr", "Cr", "Cr", "Cr", "Cr", "Cr", "Cr", "Cr", "Cr", "Cr", "Cr", "Cr", "Cr", "Cr", "Cr", "Cr", "Cr", "Cr", "Cr", "Cr", "Cr", "Cr", "Cr", "Cr", "Cr", "Cr", "Cr", "Cr", "Cr", "Cr", "Cr"], "positions_angstrom": [[-2.895, 2.841, 5.71], [-7.572, 2.841, 5.71], [-9.265, 0.569, 5.5], [-4.588, 0.569, 5.5], [-2.041, 4.608, 6.15], [-6.718, 4.608, 6.15], [-3.671, 1.584, 6.372], [-8.347, 1.584, 6.372], [-2.584, 0.571, 7.137], [-7.261, 0.571, 7.137], [-4.604, 2.179, 7.575], [-9.28, 2.179, 7.575], [-1.436, 4.307, 8.031], [-6.113, 4.307, 8.031], [-0.545, 3.122, 8.72], [-5.221, 3.122, 8.72], [-2.15, 0.227, 9.165], [-6.827, 0.227, 9.165], [-4.024, 3.803, 9.593], [-8.7, 3.803, 9.593], [-1.494, 2.132, 9.595], [-6.17, 2.132, 9.595], [-3.536, 0.967, 10.599], [-8.213, 0.967, 10.599], [-1.772, 4.663, 10.762], [-6.448, 4.663, 10.762], [-2.883, 2.89, 11.081], [-7.56, 2.89, 11.081], [-5.157, 5.277, 11.539], [-9.833, 5.277, 11.539], [-4.29, 4.082, 12.229], [-8.966, 4.082, 12.229], [-0.273, 0.973, 12.718], [-4.95, 0.973, 12.718], [-2.328, 2.553, 13.066], [-7.004, 2.553, 13.066], [-1.306, 1.53, 13.825], [-5.983, 1.53, 13.825], [-3.623, 3.764, 14.172], [-8.3, 3.764, 14.172], [-5.085, 2.412, 14.882], [-0.408, 2.412, 14.882], [-2.083, 0.294, 14.509], [-6.76, 0.294, 14.509], [-8.054, 7.87, 16.831], [-9.848, 3.851, 16.638], [-12.378, 5.17, 16.566], [-5.51, 6.508, 16.648], [-5.171, 3.851, 16.638], [-7.702, 5.17, 16.566], [-10.187, 6.508, 16.648], [-12.73, 7.87, 16.831], [-6.395, 4.576, 18.749], [-8.92, 5.851, 18.751], [-11.43, 7.186, 18.77], [-13.962, 8.545, 18.769], [-6.754, 7.186, 18.77], [-9.285, 8.545, 18.769], [-11.072, 4.576, 18.749], [-13.597, 5.851, 18.751], [-8.014, 7.867, 20.841], [-9.814, 3.897, 20.841], [-12.332, 5.22, 20.841], [-5.496, 6.544, 20.841], [-5.137, 3.897, 20.841], [-7.655, 5.22, 20.841], [-10.173, 6.544, 20.841], [-12.691, 7.867, 20.841], [-6.396, 4.559, 22.924], [-8.914, 5.882, 22.924], [-11.432, 7.205, 22.924], [-13.95, 8.529, 22.924], [-6.755, 7.205, 22.924], [-9.273, 8.529, 22.924], [-11.073, 4.559, 22.924], [-13.591, 5.882, 22.924]]}, "run_times": ["search of a film's placings with PET-MAD (76 atoms): 54 s on 16 vCPUs (AMD EPYC).", "r²SCAN+rVV10 relaxation of a slab in our DFT code, 6 runs (32 to 76 atoms): 57 to 1,063 s each on 16 vCPUs (AMD EPYC, Intel Xeon).", "r²SCAN+rVV10 levels of a slab in our DFT code (76 atoms): 101 s on 16 vCPUs (Intel Xeon)."]}